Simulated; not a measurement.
{"formula": "SmIr2Si2", "space_group": "P4/nmm", "property": "orbital make-up of the electronic states", "method": {"name": "r²SCAN, with Löwdin's projections of the states", "program": "our DFT code", "known_error": "In our tests on 61 crystals, our DFT code and VASP agreed within 0.05 eV on a centre and 1 point on a share nine times in ten, but another choice of orbitals often changes a share by 10 to 60% of itself, and typically moves a centre by 0.1 eV, or by 0.3 for an early metal's d and 0.7 for a metal's p."}, "notes": ["Our DFT code projects the states on free atoms' orbitals, made orthogonal by Löwdin's method, and our own script averages over energy, so counts and shares are approximate.", "A shell's centre is the mean energy of the middle 80% of its filled states, over all its element's atoms, and its marks are the means around their 10% and 90% points. Its count includes its share of the bonds, so a formally empty shell has one too.", "Energies are from the Fermi level, and states are counted down to −12 eV, or −17 for Sm 5d and Si 3p. A shell may have gaps between its marks, so its centre is a mean and needn't be a level. Weight in a distant band can pull a mark far out, and the centre too.", "Densities of states are of both spins, and are converged to about 5%, except beside narrow peaks and in dips. Those at the Fermi level are averaged over about 0.1 eV, so beside a steep edge they take in its tail.", "The rest of the states lies in shells that aren't named, such as most elements' outer s, or in no orbital, as between the atoms. Most metals' empty p shells aren't projected on, so their neighbours' counts and shares take in part of that weight.", "The d shell of Sm is wide enough to take in part of the neighbours' states, so its weight in the filled states and at the Fermi level can be too high.", "These states are calculated without spin–orbit coupling, which would split Ir 5d.", "The remaining notes are on the crystal's structure and ground state.", "A real form can lie above another if it is made at high pressure or temperature. DFT can also misrank two forms, as r²SCAN puts rutile above anatase, and hcp Co above bcc.", "Sm is calculated as trivalent, with its 4f electrons held in the core, so their moment and levels are left out. Its PAW file is pslibrary's, regenerated with an added f projector that was set by agreement with VASP.", "The ground state's values with spin–orbit coupling are our DFT code's without it, plus the changes that VASP finds in r²SCAN, since our DFT code can't add it with our PAW files that hold 4f electrons in the core."], "caution": "The crystal's structure or ground state is in some doubt; see the notes after the results.", "values": {"filled_shells": {"Sm 5d": {"electrons_per_atom": 2.2, "centre_eV": -2.95, "lower_mark_eV": -8.0, "upper_mark_eV": -0.3}, "Ir 5d": {"electrons_per_atom": 8.1, "centre_eV": -3.43, "lower_mark_eV": -5.9, "upper_mark_eV": -1.5}, "Si 3p": {"electrons_per_atom": 2.7, "centre_eV": -4.21, "lower_mark_eV": -7.0, "upper_mark_eV": -0.8}}, "states_at_the_fermi_level_per_eV_per_atom": 0.46, "mean_states_per_eV_per_atom_in_ranges_from_the_fermi_level": {"−1.5 to 0 eV": 0.49, "−0.3 to 0 eV": 0.53, "0 to 0.3 eV": 0.39, "0 to 1.5 eV": 0.39}, "shares_at_the_fermi_level_percent": {"Ir 5d": 33, "Si 3p": 28, "Sm 5d": 28, "the rest": 11}, "states_at_the_fermi_level_per_eV_per_atom_of_its_element": {"Sm 5d": 0.64, "Ir 5d": 0.38, "Si 3p": 0.32}}, "structure": {"origin_choice": 2, "cell": {"a": 4.145, "c": 9.829}, "sites": [["Sm", "2c", 0.25, 0.25, 0.255], ["Ir", "2a", 0.75, 0.25, 0], ["Ir", "2c", 0.25, 0.25, 0.6274], ["Si", "2b", 0.75, 0.25, 0.5], ["Si", "2c", 0.25, 0.25, 0.8704]], "relaxed_in": "r²SCAN", "starting_structure": "a calculated one from the Materials Project"}, "ground_state": {"method": "r²SCAN", "program": "our DFT code", "energy_above_hull_meV_per_atom": 27, "magnetic_order_without_4f_moments": "none"}, "notes_on_the_results": {"notes": ["Within 1.5 eV of the Fermi level the density of states, per eV and atom and averaged over about 0.1 eV, is highest (0.57) at −0.40 eV. Within 1.5 eV of the Fermi level it is lowest (0.31) at +0.45 eV.", "The remaining notes are on the crystal's structure and ground state.", "The crystal lies 27 meV per atom above another structure of this formula, one from the Materials Project in space group I4/mmm."]}, "run_times": {"this_property": ["Our DFT code, r²SCAN single point with density of states (10 atoms, 324 k-points, 1,792-point k-mesh for the density of states): 14 s on 16 vCPUs (AMD EPYC)."]}}